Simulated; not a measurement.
{"material": "amorphous As₁₀Te₉₀", "nominal_atomic_percent": {"As": 10.0, "Te": 90.0}, "how_its_cells_were_made": "A learned potential (a NEP) cooled 6 melts of about 100 atoms (starting temperature 1200 K) at 0.7 to 2.1 K/ps, under 0.3 GPa, and another, PET-MAD, annealed them. VASP, in r²SCAN+rVV10 without spin, then relaxed each glass's atoms and volume at 0 K. The melts were cooled under a load, which was chosen to bring six trial glasses near their measured densities. So fast a quench leaves more disorder than a real glass has, and the composition may really crystallise or unmix.", "remarks": ["Some of these results are doubtful; see the notes after them."], "cells": 5, "density": {"method": "The volume that VASP's r²SCAN+rVV10 gave after the learned potential's quench.", "known_error": "It was about 4% under the measured density in 32 chalcogenide glasses and films.", "g_per_cm3": 5.66}, "thermal_conductivity": {"method": "Calculated by the harmonic theory of Allen and Feldman, in r²SCAN+rVV10 without spin, by our plane-wave PAW DFT code. That relaxed each cell's atoms again at its volume, to 0.003 eV/Å, and found its force constants by perturbation theory, at 300 eV and Γ. They were interpolated to 4×4×4 wavevectors, with the long-ranged forces of the Born charges. Those forces are left out in cells 2, 4 and 5, where the filled and empty levels at that k-point, which may be a defect's, lie within 0.5 eV, and the levels there are smeared by 0.05 eV. A mode's diffusivity sums its couplings to the others by the heat flux, and we gave that sum's delta function a Gaussian's standard deviation of 0.25 to 0.26 meV, which is four spacings of the lower half of the modes. The modes have Bose–Einstein statistics, and the structure is frozen at every temperature. Anharmonicity, the long free paths of sound waves, any electrons' heat and a film's interfaces are left out.", "known_error": "It usually reads low, and it failed its check on changes. For about 35 chalcogenide glasses and films at room temperature, it gave a median of about 0.75 of the measured value, and 0.6 to 1.15 for eight in ten. Most bulk selenides read about 0.7, as did Ge₂Sb₂Te₅, the best-measured film, while one laboratory's films and two Te-rich glasses mostly read high. It followed the changes among bulk Ge–Ga–Se glasses, but among like tellurides it did worse than assuming none. Other temperatures are unchecked, and many such glasses soften or crystallise below 600 K.", "numerical_tests": "In tests on about ten chalcogenide cells, another k-point moved the value at 300 K by up to 4%, and the recommended 500 eV by about 1% at most. Leaving out the Born charges' forces lowered it by 2 to 6%. VASP's force constants, with our own sum, gave 7% more in one cell. Twice the atoms moved GeSe₂'s by −1 ± 3%.", "cautions": ["Some of these results are doubtful; see the notes after them."], "at_300_k_w_per_m_k": 0.14, "its_standard_error_over_the_cells": 0.002, "by_cell_at_300_k_w_per_m_k": {"1": 0.136, "2": 0.144, "3": 0.146, "4": 0.139, "5": 0.135}, "thermal_diffusivity_at_300_k_mm2_per_s": 0.124, "by_temperature_w_per_m_k": {"100 K": 0.133, "150 K": 0.137, "200 K": 0.139, "250 K": 0.139, "300 K": 0.14, "400 K": 0.14, "500 K": 0.14, "600 K": 0.141}, "notes_on_the_results": {"cautions": ["In cells 2, 4 and 5, some interpolated modes away from Γ are imaginary, and are left out.", "In cell 2, halving or doubling the Gaussian changes the value at 300 K by 12%.", "In cell 2, halving or doubling the Gaussian changes the value at 100 K by 13%."]}}, "minimum_thermal_conductivity": {"method": "Cahill and Pohl's formula, for comparison, with the speeds of sound from Voigt's averages of VASP's r²SCAN+rVV10 elastic constants. For those a learned potential proposed how the ions follow a strain.", "known_error": "It reads high. For about 35 chalcogenides, the value at 300 K was a median 1.3 times the measured one, and 1.1 to 2.1 for eight in ten. Such cells' Young's moduli average about 14% under the measured ones, so the speeds are probably a little low.", "longitudinal_and_transverse_speeds_km_per_s": [2.12, 1.14], "at_300_k_w_per_m_k": 0.22, "at_high_temperature_w_per_m_k": 0.22}, "thermodynamics": {"method": "Our harmonic sums over the same r²SCAN+rVV10 modes of our DFT code, at constant volume.", "known_error": "They weren't checked against measurements. They leave out anharmonicity, expansion, the glass transition and the configurational entropy.", "heat_capacity_j_per_g_k": {"100 K": 0.172, "150 K": 0.188, "200 K": 0.195, "250 K": 0.198, "300 K": 0.199, "400 K": 0.201, "500 K": 0.202, "600 K": 0.203}, "vibrational_entropy_at_300_k_j_per_k_and_mole_of_atoms": 51.4, "zero_point_energy_mev_per_atom": 16.7}, "vibrations": {"method": "Our sums over the same harmonic r²SCAN+rVV10 modes and Allen–Feldman diffusivities of our DFT code, with the cells pooled. A participation ratio is 1 where all atoms share a mode's energy equally.", "known_error": "They weren't checked against measurements. In four cells of various glasses, VASP's wavenumbers agreed within about 5 cm⁻¹ (root mean square). So small a cell describes the lowest band poorly, and overstates a localised mode's participation ratio.", "columns": ["per cent of the modes", "their mean diffusivity in mm²/s", "per cent of the conductivity at 300 K", "their mean participation ratio at Γ", "per cent of the infrared intensity at Γ, by the Born charges of cells 1 and 3"], "by_wavenumber_per_cm": {"0 to 20": [4.6, 0.461, 17.3, 0.46, 1.4], "20 to 40": [14.8, 0.247, 30.0, 0.5, 7.6], "40 to 60": [17.3, 0.171, 24.2, 0.49, 11.8], "60 to 80": [16.0, 0.116, 15.1, 0.41, 17.0], "80 to 100": [11.0, 0.069, 6.2, 0.28, 15.0], "100 to 120": [5.7, 0.039, 1.8, 0.14, 15.0], "120 to 140": [7.2, 0.039, 2.2, 0.16, 13.5], "140 to 160": [9.7, 0.028, 2.2, 0.17, 9.6], "160 to 180": [7.2, 0.015, 0.8, 0.1, 4.2], "180 to 200": [4.1, 0.005, 0.2, 0.04, 3.4], "200 to 220": [2.1, 0.002, 0.0, 0.03, 1.0], "220 to 240": [0.2, 0.0, 0.0, 0.02, 0.3], "240 to 260": [0.1, 0.0, 0.0, 0.02, 0.1]}}, "notes_on_the_results": {"remarks": ["1 of the 6 melts showed Bragg peaks at first, and ended amorphous only when cooled again, faster.", "1 of the 6 melts ended with crystallites or stacked layers, and is left out."]}, "run_times": ["r²SCAN+rVV10 relaxation, perturbation theory with a field and Allen–Feldman sums in our DFT code, 2 runs (100 atoms): 3,589 to 4,545 s each on 16 vCPUs (AMD EPYC).", "r²SCAN+rVV10 relaxation, perturbation theory and Allen–Feldman sums in our DFT code, 3 runs (100 atoms): 3,373 to 3,536 s each on 16 vCPUs (AMD EPYC)."]}